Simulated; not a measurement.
{"formula": "Ba6Rh2Au", "space_group": "P-31m", "property": "Bader charges", "method": {"name": "r²SCAN, with Bader's analysis of the density", "program": "our DFT code", "known_error": "In our tests on over 100 crystals, our DFT code's and VASP's mean charges of an element differed by 0.01 e in the median, and by about 0.3 e at most, in perchlorates, where our DFT code's match a calculation with all the electrons."}, "notes": ["A Bader charge is not an oxidation state: in a salt it's usually smaller, and in an alloy it also counts how the atoms share the space.", "Our own script averages the atoms' charges, and gives any maximum of the density on a bond between two like atoms of a non-metal or metalloid to those atoms.", "Electrons between the atoms, as in an electride, count as an atom's unless the density has a maximum there.", "The values leave out spin–orbit coupling."], "caution": "The crystal's structure or ground state is in some doubt; see the notes after the results.", "structure": {"cell": {"a": 7.743, "c": 7.547}, "sites": [["Ba", "6k", 0.3458, 0, 0.2274], ["Rh", "2c", "1/3", "2/3", 0], ["Au", "1b", 0, 0, 0.5]], "relaxed_in": "r²SCAN", "starting_structure": "a calculated one from the Alexandria database"}, "values": {"mean_charges_e": {"Ba": 0.88, "Rh": -1.84, "Au": -1.49}, "mean_basin_volumes_Å3": {"Ba": 41.8, "Rh": 43.0, "Au": 52.4}, "electrons_outside_the_atoms_per_formula_unit": 0.09}, "ground_state": {"method": "r²SCAN", "program": "our DFT code", "energy_above_hull_meV_per_atom": 13, "magnetic_order": "none"}, "notes_on_the_results": {"notes": ["The density has maxima away from the nuclei, whose 0.09 electrons per formula unit belong to no atom.", "The remaining notes are on the crystal's structure and ground state.", "No moments are counted, by the atomic spheres and the net moment, but the run that gives the ground state's energy is spin-polarised, which the real crystal may not be. Its spin density's absolute value adds up to 0.08 μB per atom. Other results here may be for a state without spin."]}, "run_times": {"this_property": ["Our DFT code, r²SCAN single point with Bader charges (9 atoms, 7×7×7 k-mesh, spin-polarised): 75 s on 16 vCPUs (AMD EPYC)."]}}